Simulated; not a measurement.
{"formula": "Rb3GdSb2O6", "space_group": "P-3m1", "property": "Mössbauer parameters", "of": {"nucleus": "155Gd"}, "method": {"name": "r²SCAN", "program": "dft", "known_error": "In our tests its isomer shifts missed 17 measured ones by 0.02 mm/s on average, of a range of 0.7."}, "notes": ["The parameters are for atoms at rest. Velocities are for the γ ray of 86.5 keV. The coupling is eQVzz, for the ground level's tabulated quadrupole moment Q of +1270 mb (Stone, IAEA, INDC(NDS)-0833, 2021).", "The isomer shift is against a source in SmPd₃, from the density at the nucleus by a straight line that is fitted to the measured shifts of 17 sites. Thirteen of those sites are in closely related silicides, and none is in an oxide. In our tests on three metals, Vzz was 0.4 to 1.6 times the measured one.", "Spin–orbit coupling is left out, which can move the gradients at and beside Gd and Sb. In our tests it moved some heavy elements' by next to nothing, and Bi's in Bi₂Se₃ by over half.", "The gradients are those of the magnetic state, whose order, uneven filling of the orbitals or slight distortion can give a site a gradient or an asymmetry that the structure's symmetry forbids.", "The remaining notes are on the crystal's structure and ground state.", "The gap in r²SCAN is typically 20 to 30% too narrow, by our tests.", "r²SCAN can choose the wrong magnetic order, or give one to a crystal that really has none."], "caution": "The crystal's structure or ground state is in some doubt; see the notes after the results.", "values": {"sites": {"Gd": {"isomer_shift_mm_per_s": 0.55, "quadrupole_coupling_mm_per_s": -0.99, "Vzz_1e21_V_per_m2": -2.25, "asymmetry": 0, "Vzz_axis": "along c"}}}, "structure": {"cell": {"a": 6.168, "c": 7.47}, "sites": [["Rb", "1a", 0, 0, 0], ["Rb", "2d", "1/3", "2/3", 0.3442], ["Gd", "1b", 0, 0, 0.5], ["Sb", "2d", "1/3", "2/3", 0.8067], ["O", "6i", 0.1741, 0.8259, 0.6828]], "relaxed_in": "r²SCAN", "starting_structure": "a guess, made by putting other elements into another crystal's structure, and relaxing or resizing it with learned potentials"}, "ground_state": {"method": "r²SCAN", "program": "dft", "energy_above_hull_meV_per_atom": 0, "magnetic_order": "ferromagnetic", "kind_of_order_is_decided_in_this_method": false}, "notes_on_the_results": {"notes": ["No hyperfine field is given, since in our tests at Eu and Gd its contact part was 3 to 8 times the whole measured field.", "The remaining notes are on the crystal's structure and ground state.", "The magnetic order is undecided, since the lowest states are too close to rank with confidence.", "The gap depends on the order: in r²SCAN and on the same k-points, another state, with opposed spins and no net moment, has a gap that is 0.10 eV wider."]}, "run_times": {"this_property": ["r²SCAN single point with electric field gradients (12 atoms, 144 k-points, spin-polarised): 49 s on 4 vCPUs (AMD EPYC)."]}}